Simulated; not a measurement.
{"formula": "ZnP2S6", "space_group": "C2/c", "property": "point defect", "of": {"defect": "S on Zn's site"}, "method": {"name": "r²SCAN supercell at one k-point, searched from several starting structures in PBEsol, corrected for its size, and set against HSE06's band edges", "program": "VASP 6.6.1, with our DFT code for the band edges and the permittivity, and pydefect 0.10.1 for the correction"}, "notes": ["Charges from +4 to −2 were calculated, in a supercell of 54 atoms whose images lie 11.2 Å apart. There, at one mean-value k-point, away from Γ, VASP relaxed 30 defect structures with PBEsol, and then, with r²SCAN, the best at each charge that the defect held. A relaxation stops, often at its first step in the second functional, once it is predicted to gain under 4 meV more in the first or 8 meV in the second, and that gain is counted. One that runs out of steps may have up to 50 meV left. The size correction (after Kumagai and Oba) uses a static permittivity of 7.5 to 10.8 by axis.", "The remaining notes are on the crystal's structure and ground state.", "The gap in r²SCAN is typically 20 to 30% too narrow, by our tests."], "caution": "Some of these results are doubtful; see the notes after them.", "values": {"host_band_gap_eV": 3.04, "stable_charges": [1, 0, -1, -2], "further_charges_may_be_stable": true, "transition_levels": [{"charges": "+1/0", "above_valence_band_eV": 0.1, "below_conduction_band_eV": 2.95}, {"charges": "0/-1", "above_valence_band_eV": 1.84, "below_conduction_band_eV": 1.2}, {"charges": "-1/-2", "above_valence_band_eV": 2.17, "below_conduction_band_eV": 0.87}], "formation_energy_with_fermi_level_at_valence_band_top_eV": {"+1": 1.07, "0": 1.17, "-1": 3.01, "-2": 5.18}, "formation_energy_with_fermi_level_in_mid_gap_eV": 1.17, "growth_for_these_energies": {"favours_the_defect": "most", "chemical_potentials_from_elements_at_0_K_eV": {"S": -0.03, "Zn": -2.0}, "in_equilibrium_with": ["the phases into which the crystal would decompose, in its place", "solid P₂S₇ from the Materials Project", "solid P₄S₁₀ from the Materials Project", "solid Zn₄(P₂S₆)₃ from the Materials Project"]}, "unpaired_electrons": {"+1": 1, "0": 0, "-1": 1, "-2": 0}, "capture_of_a_carrier": {"charge_before": -1, "captures": "hole", "zero_phonon_line_eV": 1.84, "relaxation_energy_eV": 0.94, "mean_phonon_energy_meV": null, "huang_rhys_factor": null, "classical_barrier_to_nonradiative_capture_eV": null, "emission_peak_if_radiative_eV": 0.91, "emission_width_at_300_K_eV": 0.54}}, "structure": {"cell": {"a": 12.508, "b": 12.54, "c": 5.671, "beta": 116.63}, "sites": [["Zn", "4e", 0, 0.2132, 0.25], ["P", "8f", 0.219, 0.4152, 0.3005], ["S", "8f", 0.1067, 0.0864, 0.5923], ["S", "8f", 0.1299, 0.2854, 0.1034], ["S", "8f", 0.1515, 0.44, 0.5793]], "relaxed_in": "r²SCAN", "starting_structure": "a calculated one from the Alexandria database"}, "ground_state": {"method": "r²SCAN", "program": "our DFT code", "energy_above_hull_meV_per_atom": 45, "magnetic_order": "none"}, "notes_on_the_results": {"notes": ["Aligned by the mean electrostatic potential, HSE06's valence-band top lies 0.44 eV below r²SCAN's, and its conduction-band bottom 0.26 eV above r²SCAN's, whose gap is 2.35 eV with the supercell's settings. Unless it is said below, a deep level stays put while those edges move, so its depth changes by that edge's shift.", "It isn't clear whether one of its orbitals shifts with a band edge from r²SCAN to HSE06, which leaves its level (+2/+1) unsettled.", "At a charge of +2, it has 2 S at 2.11 Å, where Zn had 4 S at 2.32 to 2.40 Å (of which 2 S are now 2.76 to 2.80 Å away), and lies 0.3 Å off the site. At a charge of +1, with one unpaired electron and 73% of the atoms' spin on four S, it has 2 S at 2.08 Å, where Zn had 4 S at 2.32 to 2.40 Å (of which 2 S are now 2.94 Å away), and lies 0.7 Å off the site. At a charge of 0, it has 2 S at 2.01 to 2.08 Å, where Zn had 4 S at 2.32 to 2.40 Å (of which 2 S are now 2.98 to 3.48 Å away), and lies 1.2 Å off the site. At a charge of −1, with one unpaired electron and 58% of the atoms' spin on one S, it has 1 S at 1.96 Å, where Zn had 4 S at 2.32 to 2.40 Å (of which 3 S are now 2.94 to 3.13 Å away), and lies 0.8 Å off the site. At a charge of −2, it has 3 S at 2.22 to 2.45 Å, where Zn had 4 S at 2.32 to 2.40 Å (of which 2 S are now 3.16 to 3.26 Å away), and lies 0.9 Å off the site.", "At a charge of +4 it or the atoms near it can rearrange, but the best such structure that was found misses being stable by 0.27 eV where it comes nearest: it has 2 S at 2.07 Å, where Zn had 4 S at 2.32 to 2.40 Å (of which 2 S are now 3.22 to 3.47 Å away), and lies 0.5 Å off the site, and 2 S atoms have moved 0.9 to 1.1 Å away from the defect's site, and two S have formed a bond of 2.16 Å.", "These energies put the crystal 45 meV per atom above its competing phases of other formulas, so it is taken as level with them, which narrows the chemical potentials' range or fixes them.", "At a charge of −1 the defect can capture a hole from the valence-band top, which frees 1.84 eV. The atoms then rearrange, by 11.3 amu^½ Å in mass-weighted distance, and give 0.94 eV to phonons, so the emission peaks at 0.91 eV. Of that relaxation, 0.11 eV is the correction for the cell's size, mostly for the ions' polarisation beyond it. The motion and its forces are only those within the cell. An atom moves by 1.5 Å or more, so that distance is too long if a like site lies nearer. By the forces that set off that motion, the phonons' mean energy is 24 meV, and so the Huang–Rhys factor is 39. That makes the band 0.35 eV wide at half its height in the cold, and 0.54 eV at 300 K. The two states' parabolas cross 0.22 eV up, which is the classical barrier to capture without light. Any error in HSE06's gap passes into these energies. One pair of parabolas doesn't describe so long a move, so the phonons' energy, the Huang–Rhys factor and the barrier can't be trusted. In our tests in GaN, this method's emission peaks were 0.15 to 0.9 eV too low.", "The energy at a charge of +2 turns on whether one of its orbitals shifts with a band edge from r²SCAN to HSE06, so neither that nor its levels are settled. Whether a charge more positive than +1 is stable isn't known, since that turns on an energy that this method can't give.", "These numbers aren't settled, and are only for information. With the Fermi level at the valence-band top, the formation energy came out at 1.33 eV at a charge of +4, 1.57 eV at +3 and 1.06 eV at +2. Counted from the valence-band top, the runs put the level (+2/+1) at 0.01 eV.", "With the Fermi level less than 0.45 eV below the conduction-band bottom its energy is below zero, so it would form until it had pushed the Fermi level back.", "The level (+1/0) lies inside r²SCAN's own valence band, and would leave the gap if it moved with that edge to HSE06's. Only the nearest neighbours are listed, so longer bonds may be left out. HSE06 often makes so wide a gap too narrow, by a few tenths of an eV or, in the widest, by over 2 eV, so levels may lie further from one edge or both than is given, and one just inside the true gap may be missed. The edges' error also passes into the formation energies of charged states, and of those with a shallow or localised carrier."], "on_the_method": {"known_error": "This sort of defect wasn't checked systematically, but donors' levels deeper than 0.1 eV were 0.4 eV from measured ones on average, and anion vacancies' 0.6 eV; formation energies were 0.5 eV off for Schottky and Frenkel pairs, nearly all in halides, and a like calculation of neutral oxygen vacancies was 0.8 eV off."}}, "run_times": {"this_property": ["Our DFT code, r²SCAN single point (18 atoms, 24 k-points): 16 s on 4 vCPUs (Intel Xeon).", "Our DFT code, HSE06 single point with band energies (18 atoms, 24 k-points, bands at 3 k-points): 69 s on 16 vCPUs (AMD EPYC).", "Our DFT code, r²SCAN single point with band energies (18 atoms, 45 k-points, bands at 4 k-points): 18 s on 4 vCPUs (Intel Xeon).", "Our DFT code, r²SCAN DFPT Γ-point phonons, permittivity and Born charges with their ground state (18 atoms, 45 k-points, further k-points of its own for the field's response): 35 s on 16 vCPUs (AMD EPYC).", "pydefect, finite-size charge corrections, 32 runs: 1 to 3 s each on 4 vCPUs (AMD EPYC), summing to 57 s.", "Its runs, timed or not, include those on the perfect crystal, and any on an element, but not those behind its hull of competing phases."]}}